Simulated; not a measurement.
{"formula": "Rb4CrNp3S8", "space_group": "R-3m", "property": "Mössbauer parameters", "of": {"nucleus": "237Np"}, "method": {"name": "r²SCAN+rVV10", "program": "dft", "known_error": "In our tests its isomer shifts missed 6 measured ones by 6 mm/s on average, of a range of 92."}, "notes": ["The parameters are for atoms at rest. They are calculated with harder PAW data than usual. Velocities are for the γ ray of 59.54 keV. The coupling is eQVzz, for the ground level's tabulated quadrupole moment Q of +3886 mb (Stone, IAEA, INDC(NDS)-0833, 2021).", "The isomer shift is against NpAl₂, from the density at the nucleus by a straight line that is fitted to the measured shifts of 6 sites. So few sites, of which only one is in a metal, make the known error itself unsure. The one of Np(VI) was missed by 16 mm/s when it was left out of the fit. We haven't compared this nucleus's calculated couplings with measured ones.", "Spin–orbit coupling is left out, which can move the gradients at and beside Np. In our tests it moved some heavy elements' by next to nothing, and Bi's in Bi₂Se₃ by over half.", "The gradients are those of the magnetic state, whose order, uneven filling of the orbitals or slight distortion can give a site a gradient or an asymmetry that the structure's symmetry forbids.", "The remaining notes are on the crystal's structure and ground state.", "A partly filled 5f shell has several states in r²SCAN, and a calculation can end in one that is up to 0.1 eV per atom above the lowest, with another gap and another ranking of the magnetic orders.", "The ground state's moments on neptunium are the spins alone, without the orbital moments that spin–orbit coupling brings. The real moments on neptunium, and their order, may be quite different, or they may vanish.", "r²SCAN puts the filled 5f levels of neptunium too high and the empty ones too low, which can close a gap, and then makes its magnetic order unreliable.", "r²SCAN+rVV10 can give a metal moments that are too large, or that the real one lacks, and can choose the wrong order."], "caution": "The crystal's structure or ground state is in some doubt; see the notes after the results.", "structure": {"cell": {"a": 8.061, "c": 22.874}, "sites": [["Rb", "3a", 0, 0, 0], ["Rb", "9e", 0.5, 0, 0], ["Cr", "3b", 0, 0, 0.5], ["Np", "9d", 0.5, 0, 0.5], ["S", "6c", 0, 0, 0.2339], ["S", "18h", 0.1566, 0.8434, 0.563]], "relaxed_in": "r²SCAN+rVV10", "starting_structure": "a calculated one from the Alexandria database"}, "values": {"sites": {"Np": {"isomer_shift_mm_per_s": 16, "quadrupole_coupling_mm_per_s": null}}}, "ground_state": {"method": "r²SCAN+rVV10", "program": "dft", "energy_above_hull_meV_per_atom": 50, "magnetic_order": "ferromagnetic", "kind_of_order_is_decided_in_this_method": false}, "notes_on_the_results": {"notes": ["At Np the calculation gives a quadrupole coupling eQVzz of +30.40 mm/s, from Vzz = +15.5 at 71° to its shortest bond (to S) and η = 0.29, with Vzz in 10²¹ V/m².", "No quadrupole coupling is given as a value, since the f shell may be partly filled, and this calculation can't be relied on for which of its orbitals are filled.", "No hyperfine field is given, since at Np it usually comes mostly from the 5f electrons' orbital moment, which needs spin–orbit coupling.", "The remaining notes are on the crystal's structure and ground state.", "The magnetic order is undecided, since the lowest states are too close to rank with confidence.", "The Cr ions lie on a symmetry axis and, by a rough count from the net moment, may have their d level partly filled, and no run started from a Jahn–Teller distortion that alternates from ion to ion. So r²SCAN+rVV10 could have missed a gap that needs such a distortion, or an order of the orbitals or charges.", "The ground state's bands, in r²SCAN+rVV10, touch or overlap only slightly, and that functional can close a real gap.", "A further run with spin–orbit coupling ended with markedly other moments than the ground state's, which may or may not be the coupling's doing."]}, "run_times": {"this_property": ["r²SCAN+rVV10 single point with electric field gradients, 2 runs (16 atoms, spin-polarised, 800 eV cutoff): 3.2 min (448 k-points) and 8.9 min (6×6×6 k-mesh) on 16 vCPUs."]}}